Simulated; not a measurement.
{"formula": "Pb5GeSe6", "space_group": "C2/m", "property": "electric field gradients and quadrupole couplings", "method": {"name": "r²SCAN+rVV10", "program": "dft", "known_error": "In our tests on 74 crystals, 83 quadrupole couplings of various elements lay typically 10% from the measured ones, and within 25% four times in five, though small ones can be far off."}, "notes": ["The gradients are for atoms at rest. Vzz is the tensor's principal value of largest size. A coupling is the size of eQVzz/h, for the isotope's tabulated quadrupole moment Q (Stone, IAEA, INDC(NDS)-0833, 2021). A site's number counts its element's sites in the structure's order.", "Spin–orbit coupling is left out, which can move the gradients at and beside Pb. In our tests it moved some heavy elements' by next to nothing, and Bi's in Bi₂Se₃ by over half.", "We haven't compared a gradient at Pb1, Pb2 and Pb3 with measurement, so the known error doesn't cover it.", "The remaining notes are on the crystal's structure and ground state.", "Without spin–orbit coupling, the gap in r²SCAN+rVV10 of a compound of Pb, Bi or Po can be far wider than the real one, as it is in PbTe and Bi₂Te₃.", "With spin–orbit coupling a gap in r²SCAN+rVV10 is usually too narrow, so it needn't be nearer the real one than the gap without."], "structure": {"cell": {"a": 7.43, "b": 12.835, "c": 7.415, "beta": 109.42}, "sites": [["Pb", "2a", 0, 0, 0], ["Pb", "4g", 0, 0.3315, 0], ["Pb", "4h", 0, 0.167, 0.5], ["Ge", "2d", 0, 0.5, 0.5], ["Se", "4i", 0.2645, 0, 0.7461], ["Se", "8j", 0.2376, 0.3416, 0.7383]], "relaxed_in": "r²SCAN+rVV10", "starting_structure": "a calculated one from the Alexandria database"}, "values": {"sites": {"Pb1": {"Vzz_1e21_V_per_m2": 7.05, "asymmetry": 0.48}, "Pb2": {"Vzz_1e21_V_per_m2": -3.2, "asymmetry": 0.54}, "Pb3": {"Vzz_1e21_V_per_m2": 1.47, "asymmetry": 0.78}, "Ge": {"Vzz_1e21_V_per_m2": 1.07, "asymmetry": 0.09, "Vzz_axis": "towards a neighbouring Se", "isotope": "73Ge", "quadrupole_coupling_size_MHz": 5.08, "highest_NQR_line_MHz": 0.847}, "Se1": {"Vzz_1e21_V_per_m2": 2.32, "asymmetry": 0.49}, "Se2": {"Vzz_1e21_V_per_m2": 2.45, "asymmetry": 0.2}}}, "ground_state": {"method": "r²SCAN+rVV10", "program": "dft", "energy_above_hull_meV_per_atom": 33, "magnetic_order": "none"}, "notes_on_the_results": {"notes": ["By Löwdin's projections, Ge's p orbital along the axis of Vzz holds 0.60 electrons, and the two across it 0.61 each on average. These counts move charge from anions to cations, so they compare only between sites with like neighbours, and to about 0.03 electron. In our tests an imbalance of under 0.2 electron followed the gradient poorly."]}, "run_times": {"this_property": ["r²SCAN+rVV10 single point with electric field gradients (12 atoms, 5×5×5 k-mesh): 14 s on 16 vCPUs (Intel Xeon).", "r²SCAN+rVV10 single point (12 atoms, 5×5×5 k-mesh): 18 s on 16 vCPUs (Intel Xeon).", "Together these used 8.5 vCPU-minutes."]}}